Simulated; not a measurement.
{"film": "amorphous silicon oxycarbide with 9% C and no H", "guest": "Nb", "method": "Plane-wave PAW DFT in our DFT code, at Γ, in fixed periodic cells with one added atom of the guest. Many starts were proposed by a learned potential, and r²SCAN found every structure here, with a cutoff of 330 eV, coarse grids and a held total spin. Energies are single points at those structures, with a free spin and the program's search for lower electronic states, in r²SCAN, r²SCAN+rVV10 and PBEsol at 570 eV, and in HSE06 and DD-PBE0 at 510 eV. (The cutoffs are smooth, and the program's warnings quote their upper ends, 10% higher.) Another method may prefer another site, spin or path than r²SCAN's. DD-PBE0 is PBE0 with 1/ε∞ of exact exchange, here 0.39. A full shell with a wide gap was tested for a magnetic state only in r²SCAN. There is no spin–orbit coupling, and no thermal or zero-point term. A cell's highest filled and lowest empty Kohn–Sham levels are given where they lie at the guest, shifted for its images, which can put them outside the gap.", "cells": "The film is modelled by 5 periodic cells, with no surface, which were chosen from 12 for a low energy and a wide gap. Each was built from chosen groups, with no dangling bond, by Wooten, Winer and Weaire's bond switching on our own rough springs, at a chosen 2.3 g/cm³, so its chemistry is assumed, and a deposited film has more defects. The learned potential PET-MAD-S 1.6 then relaxed each, with or without a brief anneal, and kept whichever of 50 or more local disturbances lowered it, and r²SCAN+rVV10 relaxed it to zero stress. This record uses 3 of them.", "check_against_measurements": "We found no measured energy of solution or charge level to check these against. Ten ions' bonds in silica, two silicate glasses and As₂Se₃ were a mean of 3.7% from those in X-ray absorption, and mostly too long, which missed our mark of 3%. The measured ions have compensating charges nearby, which these lack, and six are in a glass of another composition.", "known_errors": "Cells scatter by a median 0.14 eV, and in 10 trials another seed's first search moved the stablest energy by a mean of 0.15 eV (each about 6% of a typical one), and at worst by 0.65 eV. In cells four times as large, 9 energies at charge +1 moved by a mean of 0.02 eV (about 1%), 16 at +2 by 0.10 eV (2%), and 10 at higher charges by 0.25 eV (5%), and at worst by 0.53 eV. About a tenth of charged sites have a potential that is centred away from the guest, and can be further off. VASP's r²SCAN, at the same structures, differed from 21 energies of solution by a mean of 0.04 eV (1.5%). A search twice as hard found a site over 0.1 eV lower for 16 of 81 charges, and ended that much higher for 3. Real films have rarer and deeper sites, and other defects, than a few small cells do, and their density may differ.", "film_alone": {"atoms_in_a_cell": {"Si": 42, "C": 10, "O": 64}, "density_g_per_cm3": 2.38, "r²SCAN_permittivity_at_Γ_as_a_median_of_three_cells": {"static": 4.67, "optical": 2.57}, "gap_at_Γ_eV": {"r²SCAN": 5.34, "r²SCAN+rVV10": 5.29, "PBEsol": 4.69, "HSE06": 6.15, "DD-PBE0": 8.11}}, "definitions": "An energy of solution is that of moving one atom from its own crystal (bcc Nb, relaxed in each semilocal method on a dense mesh), or from the vacuum, to the lowest site found in a cell. Any electrons go to or from the middle of that method's gap. A real contact sets another Fermi level, and each eV higher adds the charge × 1 eV, so a negative energy needn't mean that the metal dissolves. A charge is the whole cell's, and needn't be the guest's oxidation state. Its images are corrected by Kumagai and Oba's scheme. Charges from 0 to +3 were tried. A learned potential relaxed over 100 starts in a cell, in its voids and its bonds, and at each charge r²SCAN relaxed the lowest few and some others. The guest replaces no atom, so a slow reaction with the film could end lower. A charge has values only if r²SCAN leaves no loose electron, hole or spin in the film in at least half of the cells, though the film's own bonds may take up or give a pair of electrons. A level under 0 or over the gap lies in a band. Two of the film's atoms count as bonded up to 0.33 Å over their covalent radii's sum, unless both are Si, Ge, B or P and they share two or more N, O or C neighbours. A bond is listed as broken or made only if their distance also changes by over 0.5 Å, and a metal's contacts with metals, Si or Ge aren't listed.", "stablest_charge_at_mid-gap": {"r²SCAN": "+1", "r²SCAN+rVV10": "+1", "PBEsol": "0", "HSE06": "+1", "DD-PBE0": "+1"}, "its_mean_energy_of_solution_eV": {"from_its_crystal": {"r²SCAN": 2.57, "r²SCAN+rVV10": 2.52, "PBEsol": 2.94}, "from_the_free_atom": {"r²SCAN": -3.85, "r²SCAN+rVV10": -4.24, "PBEsol": -4.76, "HSE06": -3.78, "DD-PBE0": -3.7}}, "references'_moments_μB": {"the_free_atom": 5.0}, "mean_charge_levels_over_the_valence_edge_eV": {"r²SCAN": {"+3/+2": 0.52, "+2/+1": 1.48, "+1/0": 2.71}, "r²SCAN+rVV10": {"+3/+2": 0.55, "+2/+1": 1.52, "+1/0": 2.69}, "PBEsol": {"+3/+2": 0.8, "+2/+1": 1.0, "+1/0": 2.32}, "HSE06": {"+3/+2": 1.11, "+2/+1": 1.98, "+1/0": 3.33}, "DD-PBE0": {"+3/+2": 2.1, "+2/+1": 3.17, "+1/0": 4.52}}, "methods_agree_on": {"the_stablest_charge": false, "the_sign_from_its_crystal": true, "the_sign_from_the_free_atom": true}, "by_charge": {"0": {"mean_from_its_crystal_eV": {"r²SCAN": 2.62, "r²SCAN+rVV10": 2.57, "PBEsol": 2.94}, "mean_from_the_free_atom_eV": {"r²SCAN": -3.8, "r²SCAN+rVV10": -4.19, "PBEsol": -4.76, "HSE06": -3.53, "DD-PBE0": -3.23}, "r²SCAN_lowest_sites": {"cell 1": {"from_its_crystal_eV": 2.64, "film's_bonds_changed": {"broken": {"Si–C": 2, "Si–O": 1}}, "neighbours_Å": "O 1.89, C 2.22, O 2.23, C 2.40, Si 2.58", "guest's_Bader_charge_e": 1.86, "cell's_moment_μB": 1.0, "guest's_Hirshfeld_moment_μB": 0.81, "highest_filled_level": {"over_the_film's_valence_edge_eV": 2.27, "share_on_the_guest": 0.68}, "lowest_empty_level": {"over_the_film's_valence_edge_eV": 3.5, "share_on_the_guest": 0.52}, "atoms_within_3.6_Å_of_the_guest_xyz": "O 0.89 -1.40 -0.91; C -0.35 0.78 2.05; O 1.95 0.96 0.51; C -2.30 0.68 0.04; Si -0.14 1.77 -1.86; Si -2.08 0.23 1.81; O 1.99 -1.20 1.94; O 1.52 2.04 -1.92; O -1.72 -1.22 -2.41; Si -0.29 2.64 1.81; O -2.17 -1.42 1.91; Si 2.54 0.34 1.97; O -0.22 -3.11 1.05; Si -2.30 2.49 -0.18; Si 2.72 1.90 -0.81; Si 1.40 -2.76 -1.65; O -0.84 1.16 -3.23; O 0.63 3.44 0.66"}, "cell 2": {"from_its_crystal_eV": 3.2, "film's_bonds_changed": {"broken": {"Si–C": 1, "Si–O": 2}}, "neighbours_Å": "O 1.93, O 1.94, C 2.27, O 2.40, Si 2.46, O 2.47, O 2.65", "guest's_Bader_charge_e": 1.92, "cell's_moment_μB": 1.0, "guest's_Hirshfeld_moment_μB": 0.72, "highest_filled_level": {"over_the_film's_valence_edge_eV": 3.0, "share_on_the_guest": 0.59}, "lowest_empty_level": {"over_the_film's_valence_edge_eV": 4.25, "share_on_the_guest": 0.64}, "atoms_within_3.6_Å_of_the_guest_xyz": "O 1.48 -0.95 0.79; O -1.50 -0.95 0.78; C -0.42 0.61 -2.15; O -1.45 1.90 -0.13; Si -0.40 -1.21 -2.10; O 1.48 1.83 -0.75; O -0.11 1.68 2.04; Si -2.00 1.32 -1.62; Si 0.80 1.89 -2.31; Si -0.93 2.76 1.11; Si 1.98 -2.47 0.63; Si -3.06 -1.05 0.36; O 0.64 -3.28 0.23; C -3.45 0.28 -0.99"}, "cell 3": {"from_its_crystal_eV": 2.02, "film's_bonds_changed": {"broken": {"Si–O": 2}}, "neighbours_Å": "O 1.91, O 1.95, O 2.41, Si 2.57, Si 2.80", "guest's_Bader_charge_e": 1.8, "cell's_moment_μB": 1.0, "guest's_Hirshfeld_moment_μB": 0.86, "highest_filled_level": {"over_the_film's_valence_edge_eV": 2.03, "share_on_the_guest": 0.7}, "lowest_empty_level": {"over_the_film's_valence_edge_eV": 3.68, "share_on_the_guest": 0.63}, "atoms_within_3.6_Å_of_the_guest_xyz": "O -0.35 1.74 -0.71; O 1.84 -0.03 -0.65; O 1.13 -1.09 1.83; Si 0.08 -2.43 -0.83; Si -2.49 -0.01 -1.28; O -0.90 -2.68 0.53; Si -0.28 2.17 -2.27; Si 1.22 -0.12 3.22; Si 2.14 -2.39 1.36; Si 3.14 -0.52 -1.49"}}}, "+1": {"mean_from_its_crystal_eV": {"r²SCAN": 2.57, "r²SCAN+rVV10": 2.52, "PBEsol": 2.97}, "mean_from_the_free_atom_eV": {"r²SCAN": -3.85, "r²SCAN+rVV10": -4.24, "PBEsol": -4.74, "HSE06": -3.78, "DD-PBE0": -3.7}, "r²SCAN_lowest_sites": {"cell 1": {"from_its_crystal_eV": 2.82, "charge_correction_in_that_eV": 0.38, "film's_bonds_changed": {"broken": {"Si–O": 1}}, "neighbours_Å": "O 1.84, O 2.15, O 2.32, Si 2.55", "guest's_Bader_charge_e": 1.57, "cell's_moment_μB": 2.0, "guest's_Hirshfeld_moment_μB": 1.73, "highest_filled_level": {"over_the_film's_valence_edge_eV": 1.02, "share_on_the_guest": 0.78}, "lowest_empty_level": {"over_the_film's_valence_edge_eV": 2.88, "share_on_the_guest": 0.65}, "atoms_within_3.6_Å_of_the_guest_xyz": "O 1.70 -0.08 0.70; O -0.81 0.93 -1.76; O -1.68 1.56 0.37; Si -1.20 -0.78 2.10; Si -1.21 2.41 -1.01; O 0.16 3.10 -0.52; Si 2.43 -0.17 2.19; Si -1.70 0.12 -2.93; O -2.75 -1.06 1.71; Si -1.81 2.17 1.96; C -1.35 0.85 3.14"}, "cell 2": {"from_its_crystal_eV": 3.03, "charge_correction_in_that_eV": 0.34, "film's_bonds_changed": {"broken": {"Si–C": 1, "Si–O": 2}}, "neighbours_Å": "O 1.86, O 1.86, C 2.18, O 2.36, O 2.46, Si 2.52, O 2.65", "guest's_Bader_charge_e": 2.17, "cell's_moment_μB": 0, "highest_filled_level": {"over_the_film's_valence_edge_eV": 0.86, "share_on_the_guest": 0.35}, "lowest_empty_level": {"over_the_film's_valence_edge_eV": 2.68, "share_on_the_guest": 0.59}, "atoms_within_3.6_Å_of_the_guest_xyz": "O 1.53 -0.89 0.56; O -1.49 -0.90 0.66; C -0.37 0.60 -2.07; O -1.42 1.89 -0.10; O 1.48 1.85 -0.69; Si -0.39 -1.20 -2.18; O -0.07 1.68 2.05; Si -2.00 1.35 -1.59; Si 0.83 1.93 -2.25; Si -0.89 2.77 1.15; Si 2.02 -2.46 0.58; Si -3.11 -1.02 0.34; O 0.65 -3.23 0.22"}, "cell 3": {"from_its_crystal_eV": 1.88, "charge_correction_in_that_eV": 0.38, "film's_bonds_changed": {"broken": {"Si–C": 2}}, "neighbours_Å": "C 2.18, O 2.21, C 2.24, O 2.30, O 2.41", "guest's_Bader_charge_e": 1.75, "cell's_moment_μB": 2.0, "guest's_Hirshfeld_moment_μB": 1.66, "highest_filled_level": {"over_the_film's_valence_edge_eV": 1.44, "share_on_the_guest": 0.68}, "lowest_empty_level": {"over_the_film's_valence_edge_eV": 2.6, "share_on_the_guest": 0.71}, "atoms_within_3.6_Å_of_the_guest_xyz": "C 0.24 2.03 0.75; O 1.60 -0.68 1.35; C -2.24 -0.12 0.12; O -0.67 -2.05 0.79; O -1.04 1.52 -1.55; Si -2.27 0.35 -1.65; Si -1.04 2.74 -0.35; Si -2.34 -1.81 0.71; O 1.80 -2.48 -0.61; O -1.57 -0.84 -2.60; Si -0.21 1.90 2.53; Si 2.19 -2.19 0.93; Si -2.81 1.18 1.33; O 0.62 0.72 3.30; O -1.78 1.40 2.60; Si 1.89 2.82 0.62"}}}, "+2": {"mean_from_its_crystal_eV": {"r²SCAN": 3.77, "r²SCAN+rVV10": 3.64, "PBEsol": 4.32}, "mean_from_the_free_atom_eV": {"r²SCAN": -2.65, "r²SCAN+rVV10": -3.12, "PBEsol": -3.39, "HSE06": -2.69, "DD-PBE0": -2.81}, "r²SCAN_lowest_sites": {"cell 1": {"from_its_crystal_eV": 3.71, "charge_correction_in_that_eV": 1.4, "film's_bonds_changed": "none", "neighbours_Å": "O 2.32, O 2.34, O 2.34, O 2.34, O 2.42, O 2.44", "guest's_Bader_charge_e": 1.6, "cell's_moment_μB": 3.0, "guest's_Hirshfeld_moment_μB": 2.52, "highest_filled_level": {"over_the_film's_valence_edge_eV": 1.02, "share_on_the_guest": 0.78}, "lowest_empty_level": {"over_the_film's_valence_edge_eV": 3.21, "share_on_the_guest": 0.69}, "atoms_within_3.6_Å_of_the_guest_xyz": "O 0.63 2.15 -0.60; O 1.85 0.10 -1.42; O 1.74 -0.21 1.55; O 0.81 -2.15 0.44; O -2.21 -0.88 0.41; O -1.51 0.42 -1.87; Si 1.41 1.61 -1.96; Si 2.28 -1.75 1.14; O -1.26 -2.71 -1.12; Si 0.26 -3.07 -0.85; O -3.02 1.50 -0.02; Si -2.31 -2.49 0.08; Si -2.73 1.62 -1.60; Si -3.52 0.11 0.67; Si -0.93 0.30 -3.46"}, "cell 2": {"from_its_crystal_eV": 4.27, "charge_correction_in_that_eV": 1.34, "film's_bonds_changed": "none", "neighbours_Å": "O 2.24, O 2.26, O 2.36, O 2.37, O 2.47, O 2.82", "guest's_Bader_charge_e": 1.58, "cell's_moment_μB": 3.0, "guest's_Hirshfeld_moment_μB": 2.57, "highest_filled_level": {"over_the_film's_valence_edge_eV": 0.42, "share_on_the_guest": 0.8}, "lowest_empty_level": {"over_the_film's_valence_edge_eV": 2.22, "share_on_the_guest": 0.74}, "atoms_within_3.6_Å_of_the_guest_xyz": "O 1.77 -0.88 1.05; O -0.72 -1.11 -1.83; O -0.41 -2.30 0.33; O 0.39 1.96 -1.26; O 0.72 1.09 2.09; O 1.88 -1.65 -1.30; Si -0.79 -2.68 -1.24; Si 2.07 0.18 2.31; Si 2.83 -1.54 -0.01; Si 1.99 1.87 -1.84; O 2.76 1.88 -0.42; O -1.20 3.19 0.34; O 2.27 0.46 -2.60; O -1.72 1.77 2.55; Si -0.41 1.22 3.33; Si -0.69 3.29 -1.21"}, "cell 3": {"from_its_crystal_eV": 3.31, "charge_correction_in_that_eV": 1.39, "film's_bonds_changed": {"broken": {"Si–C": 2}}, "neighbours_Å": "C 2.10, C 2.14, O 2.15, O 2.27, O 2.38", "guest's_Bader_charge_e": 2.06, "cell's_moment_μB": 1.0, "guest's_Hirshfeld_moment_μB": 0.89, "highest_filled_level": {"over_the_film's_valence_edge_eV": -0.49, "share_on_the_guest": 0.68}, "lowest_empty_level": {"over_the_film's_valence_edge_eV": 0.76, "share_on_the_guest": 0.65}, "atoms_within_3.6_Å_of_the_guest_xyz": "C 0.25 1.94 0.76; C -2.13 -0.10 0.12; O 1.59 -0.64 1.30; O -0.64 -2.02 0.82; O -0.99 1.52 -1.55; Si -2.24 0.37 -1.68; Si -1.03 2.74 -0.36; Si -2.32 -1.81 0.74; O 1.75 -2.42 -0.61; O -1.52 -0.84 -2.58; Si -0.20 1.89 2.57; Si 2.20 -2.16 0.92; Si -2.79 1.21 1.36; O -1.76 1.40 2.62; O 0.64 0.70 3.33; Si 1.92 2.81 0.62"}}}, "+3": {"mean_from_its_crystal_eV": {"r²SCAN": 5.91, "r²SCAN+rVV10": 5.74, "PBEsol": 5.86}, "mean_from_the_free_atom_eV": {"r²SCAN": -0.51, "r²SCAN+rVV10": -1.02, "PBEsol": -1.84, "HSE06": -0.72, "DD-PBE0": -0.85}, "r²SCAN_lowest_sites": {"cell 1": {"from_its_crystal_eV": 5.99, "charge_correction_in_that_eV": 3.11, "film's_bonds_changed": "none", "neighbours_Å": "O 2.17, O 2.24, O 2.27, O 2.28, O 2.32, O 2.36", "guest's_Bader_charge_e": 2.13, "cell's_moment_μB": 2.0, "guest's_Hirshfeld_moment_μB": 1.72, "highest_filled_level": {"over_the_film's_valence_edge_eV": -1.48, "share_on_the_guest": 0.73}, "lowest_empty_level": {"over_the_film's_valence_edge_eV": -0.06, "share_on_the_guest": 0.75}, "atoms_within_3.6_Å_of_the_guest_xyz": "O 0.68 1.99 -0.50; O 0.82 -2.04 0.40; O 1.80 -0.02 -1.38; O -1.39 0.36 -1.77; O -2.08 -0.93 0.48; O 1.74 -0.20 1.57; Si 1.45 1.52 -1.93; Si 2.31 -1.75 1.19; O -1.21 -2.73 -1.09; O -2.87 1.42 0.07; Si 0.31 -3.11 -0.83; Si -2.24 -2.56 0.15; Si -2.67 1.56 -1.54; Si -0.86 0.23 -3.41; Si -3.45 0.05 0.74"}, "cell 2": {"from_its_crystal_eV": 6.2, "charge_correction_in_that_eV": 2.65, "film's_bonds_changed": {"made": {"Si–O": 1}}, "neighbours_Å": "O 2.12, O 2.26, O 2.26, O 2.31, O 2.32, O 2.33, O 2.87", "guest's_Bader_charge_e": 2.09, "cell's_moment_μB": 2.0, "guest's_Hirshfeld_moment_μB": 1.67, "highest_filled_level": {"over_the_film's_valence_edge_eV": -1.45, "share_on_the_guest": 0.73}, "lowest_empty_level": {"over_the_film's_valence_edge_eV": 0.8, "share_on_the_guest": 0.69}, "atoms_within_3.6_Å_of_the_guest_xyz": "O 1.80 -0.51 1.01; O 0.34 0.50 -2.18; O 1.01 -1.62 -1.21; O -1.83 -1.41 0.08; O -0.02 -0.25 2.31; O -1.67 1.23 -1.06; Si 0.24 -1.12 -2.60; O -2.49 0.67 1.25; O 2.40 1.66 0.05; Si -0.65 1.86 -2.20; Si 1.29 -1.29 2.44; Si -2.47 2.00 0.28; O -1.14 2.93 0.60; O -1.31 -1.58 -2.46; Si 2.96 0.71 1.28; Si -2.96 -0.91 1.31; Si -2.19 -2.32 -1.30; O 0.09 3.15 -1.63"}, "cell 3": {"from_its_crystal_eV": 5.54, "charge_correction_in_that_eV": 2.84, "film's_bonds_changed": {"broken": {"Si–O": 2}, "made": {"Si–O": 1}}, "neighbours_Å": "O 1.85, O 1.89, O 2.16, O 2.19, O 2.21, O 2.38, Si 2.51", "guest's_Bader_charge_e": 2.5, "cell's_moment_μB": 0, "lowest_empty_level": {"over_the_film's_valence_edge_eV": 0.7, "share_on_the_guest": 0.63}, "atoms_within_3.6_Å_of_the_guest_xyz": "O 1.52 0.59 -0.87; O -1.05 -0.89 1.29; O -1.69 1.10 -0.77; O -1.20 -1.13 -1.44; O -0.27 2.05 0.78; O 1.50 -1.76 0.59; Si 1.78 -0.51 1.70; Si -1.93 2.11 0.54; Si -2.54 -0.11 -1.54; Si 0.97 3.09 0.29; Si -1.44 -2.42 1.72; O -2.66 1.15 1.62; O 2.31 2.38 0.83; Si 3.13 0.66 -1.34; Si -1.53 -2.78 -1.50"}}}}, "doubts": ["Some of these results are doubtful; see the notes after them."], "notes_on_the_results": {"doubts": ["No lower charge than the stablest was tried.", "At charge +1, the cells' sites rank quite differently in DD-PBE0 than in r²SCAN, so the mean there is probably too high, and its levels unsure.", "At charge +2, the cells' sites rank quite differently in DD-PBE0 than in r²SCAN, so the mean there is probably too high, and its levels unsure.", "At charge +3, the cells' sites rank quite differently in PBEsol than in r²SCAN, so the mean there is probably too high, and its levels unsure."]}, "run_times": ["the guest's starting places, by geometry alone, 3 runs: 9 to 11 s each on 4 vCPUs (AMD EPYC 9755).", "relaxations with a learned potential, and not DFT, 24 runs (117 atoms): 4 to 22 s each on one shared H100.", "relaxations at each charge, in r²SCAN at the searches' cutoff, in our DFT code, 3 runs (117 atoms): 172 to 216 s each on one H100.", "single points in r²SCAN, then r²SCAN+rVV10, then PBEsol, with the search for lower states, in our DFT code, 15 runs (116 to 117 atoms): 46 to 543 s each on 8 vCPUs (AMD EPYC, AMD EPYC 9755).", "single points in HSE06, then DD-PBE0, with the search for lower states, in our DFT code, 3 runs (116 atoms): 15 to 24 s each on one H200.", "single points in HSE06, then DD-PBE0, with the search for lower states, in our DFT code, 12 runs (117 atoms): 32 to 52 s each on one H100.", "relaxations of the film with the guest taken out, in r²SCAN at the searches' cutoff, in our DFT code, 3 runs (116 atoms): 429 to 723 s each on 4 vCPUs (AMD EPYC 9755).", "single points in r²SCAN, with the search for lower states, in our DFT code (116 atoms): 308 s on 8 vCPUs (AMD EPYC 9755).", "the free atom in r²SCAN, in our DFT code (1 atoms): 62 s on 8 vCPUs (AMD EPYC).", "the free atom in r²SCAN+rVV10, in our DFT code (1 atoms): 88 s on 8 vCPUs (AMD EPYC).", "the free atom in PBEsol, in our DFT code (1 atoms): 135 s on 8 vCPUs (AMD EPYC).", "the free atom in HSE06, in our DFT code (1 atoms): 79 s on 8 vCPUs (AMD EPYC).", "the free atom in DD-PBE0, in our DFT code (1 atoms): 150 s on 8 vCPUs (AMD EPYC 9755).", "the guest's own crystal, relaxed in r²SCAN, in our DFT code (1 atoms): 11 s on 8 vCPUs (AMD EPYC).", "the guest's own crystal, relaxed in r²SCAN+rVV10, in our DFT code (1 atoms): 13 s on 8 vCPUs (AMD EPYC).", "the guest's own crystal, relaxed in PBEsol, in our DFT code (1 atoms): 10 s on 8 vCPUs (AMD EPYC)."]}